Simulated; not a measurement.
{"formula": "Ga2GeS", "space_group": "I-42d", "property": "Raman spectrum", "method": {"name": "harmonic modes at Γ, from force constants, Born charges and Raman tensors by perturbation theory in r²SCAN, with Placzek's formula for a powder's areas at 532 nm and 300 K, off resonance", "program": "The DFT code, with our own scripts for the modes, their symmetries and their areas", "known_error": "In our tests on 40 insulators, half of 110 measured Raman lines were met within 1.4%, and nine in ten within 7%; the line of largest area was the one that is measured strongest in 8 of 10 crystals (whose spectra we took from memory), and no efficiency was set against a measured one."}, "notes": ["Strongest means of largest area. Widths aren't calculated, and a narrow line may stand taller.", "Only a few kinds of bond are examined in naming a mode's motion, so it may also stretch others.", "Stability away from Γ wasn't calculated.", "The remaining notes are on the crystal's structure and ground state.", "The gap in r²SCAN is typically 20 to 30% too narrow, by our tests."], "caution": "Some of these results are doubtful; see the notes after them.", "values": {"lines_allowed_by_symmetry": 13, "strongest_line_cm-1": 193, "strongest_line_percent_of_area": 57, "strongest_line_efficiency_1e-9_per_cm_per_sr": 9400, "total_efficiency_1e-9_per_cm_per_sr": 17000, "lines": [{"frequency_cm-1": 79, "symmetry": "E", "area_percent_of_strongest": 2, "kinetic_energy_and_motion": "Ga 72%, Ge 22%"}, {"frequency_cm-1": 94, "symmetry": "E", "area_percent_of_strongest": 9, "kinetic_energy_and_motion": "Ga 73%, Ge 25%"}, {"frequency_cm-1": 112, "symmetry": "B2", "area_percent_of_strongest": 1, "kinetic_energy_and_motion": "Ga 75%, Ge 20%"}, {"frequency_cm-1": 113, "symmetry": "B1", "area_percent_of_strongest": 6, "kinetic_energy_and_motion": "Ga 68%, Ge 30%"}, {"frequency_cm-1": 193, "symmetry": "A1", "area_percent_of_strongest": 100, "kinetic_energy_and_motion": "Ga 100%"}, {"frequency_cm-1": 226, "symmetry": "E", "area_percent_of_strongest": 3, "kinetic_energy_and_motion": "Ge 50%, S 43%; stretches Ga–Ge"}, {"frequency_cm-1": 230, "symmetry": "B2", "area_percent_of_strongest": 2, "kinetic_energy_and_motion": "S 81%, Ga 16%; stretches Ga–S"}, {"frequency_cm-1": 246, "symmetry": "B1", "area_percent_of_strongest": 8, "kinetic_energy_and_motion": "S 94%; stretches Ga–S"}, {"frequency_cm-1": 254, "symmetry": "B1", "area_percent_of_strongest": 1, "kinetic_energy_and_motion": "Ge 63%, Ga 32%; stretches Ga–Ge"}, {"frequency_cm-1": 261, "symmetry": "E", "area_percent_of_strongest": 5, "kinetic_energy_and_motion": "S 69%, Ga 19%; stretches Ga–S"}, {"frequency_cm-1": 270, "symmetry": "E", "area_percent_of_strongest": 2, "kinetic_energy_and_motion": "S 60%, Ga 28%; stretches Ga–S"}, {"frequency_cm-1": 293, "symmetry": "E", "area_percent_of_strongest": 30, "kinetic_energy_and_motion": "Ge 49%, Ga 43%; stretches Ga–Ge"}, {"frequency_cm-1": 299, "symmetry": "B2", "area_percent_of_strongest": 7, "kinetic_energy_and_motion": "Ga 52%, Ge 47%; stretches Ga–Ge"}], "optical_modes_by_where_symmetry_allows_them": {"Raman": "A1 + 3B1", "Raman and infrared": "3B2 + 6E", "neither Raman nor infrared": "2A2"}, "mean_electronic_permittivity": 11.11}, "structure": {"cell": {"a": 5.582, "c": 11.331}, "sites": [["Ga", "8d", 0.2438, 0.25, 0.125], ["Ge", "4a", 0, 0, 0], ["S", "4b", 0, 0, 0.5]], "relaxed_in": "r²SCAN", "starting_structure": "a calculated one from the Alexandria database"}, "ground_state": {"method": "r²SCAN", "program": "dft", "energy_above_hull_meV_per_atom": 11, "magnetic_order": "none"}, "notes_on_the_results": {"notes": ["In the vibration at 193 cm⁻¹, with the largest move of an atom taken as 0.1 Å, the first-order changes of length include +0.06 Å for Ga–Ge (2.41 Å long) and −0.06 Å for Ga–S (2.45 Å long).", "With a least direct gap of only 1.18 eV in r²SCAN, the Raman strengths are rough, and in our test a gap of 1.2 eV gave ZnO the wrong strongest line. They grow fast as a gap narrows, so any error in the gap shows in them, and a laser of 2.33 eV that is near the real gap, or above it, gives other strengths, by resonance.", "Polar modes are given at their transverse frequencies, with only the Raman area that is scattered within about 15 cm⁻¹ of those. Their longitudinal and oblique waves scatter at other frequencies, up to 313 cm⁻¹, and are left out of the lines, the total and the shares."]}, "run_times": {"this_property": ["r²SCAN DFPT Γ-point phonons, permittivity and Born charges with their ground state (8 atoms, 147 k-points, 980-point k-mesh for the density and further k-points of its own for the field's response): 72 s on 16 vCPUs (AMD EPYC).", "r²SCAN DFPT Raman tensors and χ⁽²⁾ with their ground state (8 atoms, 4×4×4 k-mesh, 10×10×10 k-mesh for the density and further k-points of its own for the field's response): 3.9 min on 16 vCPUs (AMD EPYC).", "Together these used 82 vCPU-minutes."]}}